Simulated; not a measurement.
{"formula": "CsBaVS4", "space_group": "P2_1/m", "property": "effective masses", "method": {"name": "r²SCAN+rVV10 without spin–orbit coupling or phonons, as the bare bands' conductivity masses, averaged over each edge's carriers at 300 K", "program": "The DFT code and BoltzTraP2 26.3.1"}, "notes": ["A carrier's mass is the harmonic mean over directions.", "The distance to the next band is the least at one k-point, among the states within 0.1 eV of the edge.", "Coordinates of k are in the reciprocal axes of the conventional cell.", "The remaining notes are on the crystal's structure and ground state.", "The gap in r²SCAN+rVV10 is typically 20 to 30% too narrow, by our tests."], "caution": "Some of these results are doubtful; see the notes after them.", "values": {"electron_mass_mₑ": 3.8, "electron_masses_by_direction_mₑ": {"along b": 2.7, "at 4° from a": 4.2, "at 4° from the normal to the ab plane": 5.7}, "electron_density_of_states_mass_mₑ": 4.8, "effective_density_of_conduction_states_at_300_K_per_cm3": 2.6e+20, "conduction_bottom_at": "near k = (0.11, 0, −0.21)", "distance_to_the_next_conduction_band_eV": 0.0, "hole_mass_mₑ": 1.5, "hole_masses_by_direction_mₑ": {"along b": 0.65, "along a": 2.3, "normal to the ab plane": 49}, "hole_density_of_states_mass_mₑ": 2.6, "effective_density_of_valence_states_at_300_K_per_cm3": 1.1e+20, "valence_top_at": "zone-boundary point k = (0.5, 0, −0.5)", "distance_to_the_next_valence_band_eV": 0.07}, "structure": {"cell": {"a": 6.56, "b": 6.841, "c": 9.801, "beta": 110.28}, "sites": [["Cs", "2e", 0.152, 0.25, 0.4078], ["Ba", "2e", 0.2818, 0.25, 0.9752], ["V", "2e", 0.6644, 0.25, 0.7927], ["S", "2e", 0.8325, 0.25, 0.0272], ["S", "2e", 0.8886, 0.25, 0.6797], ["S", "4f", 0.5409, 0.4991, 0.2603]], "relaxed_in": "r²SCAN+rVV10", "starting_structure": "a calculated one from the Alexandria database"}, "ground_state": {"method": "r²SCAN+rVV10", "program": "dft", "energy_above_hull_meV_per_atom": 10, "magnetic_order": "none"}, "notes_on_the_results": {"notes": ["The remaining notes are on the crystal's structure and ground state.", "The crystal lies 10 meV per atom above another structure of this formula, one from the Materials Project in space group Pnma."], "on_the_method": {"known_error": "We have no test on bands as narrow as its electrons', whose masses depend strongly on the functional, and whose real carriers often hop as small polarons, while in our tests the holes' masses of nine semiconductors were 13% off HSE06's."}}, "run_times": {"this_property": ["r²SCAN+rVV10 single point with band energies, 5 runs (14 atoms, 24 k-points): from 9 s (bands at 262 k-points) to 40 s (bands at 320 k-points) on 16 vCPUs, summing to 1.9 min.", "r²SCAN+rVV10 single point with band energies (14 atoms, 24 k-points, bands at 1 k-point): 18 s on 4 vCPUs (Intel Xeon).", "BoltzTraP2, band interpolation and Boltzmann transport (14 atoms, 7 bands, 549 irreducible k-points): 5 s on 4 vCPUs (AMD EPYC).", "Together these used 32 vCPU-minutes."]}}